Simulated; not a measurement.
{"material": "Mo₂C on InAlP₂(001)", "family": "semiconductors under one contact", "design": {"semiconductor": "InAlP2", "face": "(001)", "contact": "Mo2C"}, "name": "Mo₂C on InAlP₂(001)", "semiconductor": "InAlP2", "semiconductor_face": "(001)", "contact": "Mo2C", "contact_structure": "ζ-Fe₂N type", "contact_space_group": "Pbcn", "spin": "none, so any magnetic order is left out", "terminating_element": null, "segregated_element": null, "method": "Periodic cells of alternating semiconductor and contact, each with two interfaces and its own orientation of the contact, which takes the strain. The learned potential PET-MAD chose each cell's endings and arrangement. Our DFT code then relaxed all but the semiconductor's middle in r²SCAN (PAW, 480 eV). A barrier joins r²SCAN's Fermi level to the bulk's HSE06 band edges through the electrostatic potential in that middle, with spin–orbit coupling in the valence edge. It and the interface energy are means of the cell's two interfaces. The interface energy is against the bulk semiconductor and the strained contact, whose strain energy is the learned potential's, at the chemical potentials given, which are in the middle of any range that is left free, and against the pure element for any added atoms. That with no reservoir has each cell at the potentials that favour it least, of those that the two crystals allow with the difference between the two mixed elements held as given. A relaxation has settled once its forces are under 0.12 eV/Å and the next step promises under 0.03 eV, or once they are under 0.35 eV/Å and two steps have gained under 0.03 eV.", "check_against_measurements": {"summary": "The calculated electron barriers were compared with 84 published values, for cleanly laid metals and a few silicides on 16 semiconductors, and their difference between two semiconductors under one contact was 0.42 eV off (root mean square), or 0.38 eV without two partly finished cases. Diamond, SiC, GaN and ZnO were then set aside, as their barriers had been 0.6 to 1.2 eV off in separate checks of changing the contact, and on the other eleven it was 0.30 eV off, against 0.58 eV for predicting none, with barriers that were 0.16 eV too low on average, and nearly 0.4 eV on ZnS, ZnTe and CdTe. The difference between two contacts on one III–V crystal was worse than predicting none, and so was that between two nitrides or other such compounds on Si or Ge. On Ge, counting a later comparison, six of the seven contacts that were calculated under 0.35 eV measure 0.49 to 0.60. The ordered alloys, InAs, GaSb, AlSb, AlP, BP, BAs, BeTe, CdSe, the polar faces of CdS, compound contacts on any of these but Si and Ge, hole barriers, interface energies and the effect of changing the face are unchecked.", "properties": {"electron barrier": {"bar": "missed, with an error in a change of 0.42 eV, against a bar of 0.40 and 1.50 for predicting no change, once two partly finished cases are counted", "least_change_taken_as_resolved": "0.45 eV"}}, "failed": {"a barrier's change between two contacts on one III–V crystal": "an error in a change of 0.22 eV, against a bar of 0.40 and 0.17 for predicting no change", "a barrier's change between two nitrides or other such compounds on Si or Ge": "an error in a change of 0.36 eV, against a bar of 0.40 and 0.26 for predicting no change"}}, "notes": ["every interface is clean and at 0 K; the search lets the outer 3 to 4 Å of each crystal mix, which for a reactive metal can take up most or all of the contact, as that may be only 11 Å thick", "the search is short and can miss the lowest arrangement, and the barriers have no image lowering or band bending", "the k-mesh is shifted to leave out the zone's centre, so states at a band's very edge aren't sampled; a negative barrier means that the Fermi level lies in the band, and its size is rough", "VASP supplied the band edges' small steps from the k-mesh to the true extrema, and the spin–orbit shift", "the two mixed elements' chemical potentials differ as the energies of formation of InP and AlP do, or as nearly as the contact allows", "InAlP₂ is an ordered crystal, which stands for the alloy with equal parts"], "caution": "Some of these results are doubtful; see the notes after them.", "electron_barrier_eV": 1.1, "hole_barrier_eV": 1.13, "hse06_band_gap_eV": 2.23, "interface_energy_J_per_m2": 1.43, "interface_energy_with_no_reservoir_J_per_m2": 1.76, "values_are": "means over the cells", "cells_without_a_result": 0, "barrier_standard_error_eV": 0.1, "barrier_standard_error_is": "from the 0.14 eV by which such a contact's cells usually scatter", "chemical_potentials_against_the_elements_eV": {"In": -0.36, "Al": -1.1, "P": -0.36, "Mo": -0.13, "C": -0.26}, "cells": [{"contact_face": "(011)", "contact_strains_percent": [3.1, -3.4], "area_angstrom2": 112.7, "formula": "C38Al28In28Mo86P64", "electron_barrier_eV": 1.11, "hole_barrier_eV": 1.12, "interface_energy_J_per_m2": 1.58, "rough_electron_barriers_at_the_semiconductors_upper_and_lower_faces_from_the_field_in_its_middle_eV": [1.17, 1.05], "k_mesh": [4, 2, 1], "largest_force_eV_per_angstrom": 0.1, "relaxation_settled": true, "thickest_mixed_layer_angstrom": 0.5, "contact_atoms": 124, "contact_atoms_over_3.6_angstrom_from_the_semiconductors": 78, "structure_from_the_learned_potential": {"lattice_angstrom": [[4.012, 8.024, 0.0], [-12.035, 4.012, 0.0], [-0.119, 0.424, 38.161]], "species": ["Mo", "Mo", "Mo", "C", "C", "C", "Mo", "Mo", "Mo", "Mo", "Mo", "Mo", "C", "C", "C", "Mo", "Mo", "Mo", "Mo", "Mo", "Mo", "C", "Mo", "Mo", "Mo", "Mo", "Mo", "Mo", "P", "P", "P", "P", "P", "P", "P", "In", "In", "In", "In", "In", "In", "In", "P", "P", "P", "P", "P", "P", "P", "Al", "Al", "Al", "Al", "Al", "Al", "Al", "P", "P", "P", "P", "P", "P", "P", "In", "In", "In", "In", "In", "In", "In", "P", "P", "P", "P", "P", "P", "P", "Al", "Al", "Al", "Al", "Al", "Al", "Al", "P", "P", "P", "P", "P", "P", "P", "In", "In", "In", "In", "In", "In", "In", "P", "P", "P", "P", "P", "P", "P", "Al", "Al", "Al", "Al", "Al", "Al", "Al", "P", "P", "P", "P", "P", "P", "P", "In", "In", "In", "In", "In", "In", "In", "P", "P", "P", "P", "P", "P", "P", "Al", "Al", "Al", "Al", "Al", "Al", "Al", "P", "P", "P", "P", "P", "P", "P", "Mo", "Mo", "C", "P", "Mo", "Mo", "Mo", "Mo", "Mo", "Mo", "C", "C", "C", "Mo", "Mo", "Mo", "Mo", "Mo", "Mo", "C", "C", "C", "Mo", "Mo", "Mo", "Mo", "Mo", "Mo", "C", "C", "C", "Mo", "Mo", "Mo", "Mo", "Mo", "Mo", "C", "C", "C", "Mo", "Mo", "Mo", "Mo", "Mo", "Mo", "C", "C", "C", "Mo", "Mo", "Mo", "Mo", "Mo", "Mo", "C", "C", "C", "Mo", "Mo", "Mo", "Mo", "Mo", "Mo", "C", "C", "C", "Mo", "Mo", "Mo", "Mo", "Mo", "Mo", "C", "C", "C", "Mo", "Mo", "Mo", "Mo", "Mo", "Mo", "C", "C", "C", "Mo", "Mo", "Mo", "Mo", "Mo", "Mo", "C", "C", "C", "Mo", "Mo", "Mo"], "cartesian_positions_angstrom": [[-1.512, 2.1, -15.204], [-4.176, 6.109, -15.145], [-6.803, 10.149, -15.117], [0.571, 1.867, -14.796], [-4.704, 10.006, -14.769], [-2.076, 6.025, -14.739], [0.029, 5.795, -14.607], [-2.598, 9.769, -14.583], [-9.375, 5.726, -14.53], [0.141, 8.565, -14.377], [-6.526, 4.666, -14.291], [-9.302, 8.639, -14.11], [2.244, 8.49, -13.938], [-7.135, 8.469, -13.904], [-4.473, 4.411, -13.79], [-2.43, 4.329, -13.596], [-4.983, 8.311, -13.569], [-11.746, 4.314, -13.34], [0.292, 3.295, -13.222], [-8.763, 3.42, -13.24], [-2.218, 7.424, -13.189], [1.003, 5.146, -12.886], [-7.332, 6.734, -12.786], [-5.039, 2.703, -12.695], [1.895, 6.888, -12.621], [-2.222, 1.774, -12.422], [-4.62, 5.961, -12.386], [-7.285, 9.77, -12.372], [-9.591, 6.878, -12.25], [-0.199, 8.312, -11.987], [-6.79, 4.27, -11.859], [-1.302, 3.908, -11.48], [-10.225, 3.797, -11.424], [-5.833, 7.999, -11.269], [3.154, 8.297, -11.087], [-2.108, 6.234, -10.38], [-5.918, 2.022, -10.112], [1.963, 6.017, -9.982], [-10.092, 5.903, -9.863], [-6.018, 5.867, -9.706], [-2.037, 2.194, -9.619], [-6.076, 9.963, -9.569], [-0.126, 6.09, -8.473], [-3.879, 10.013, -8.376], [-3.878, 5.946, -8.358], [-8.072, 5.997, -8.268], [-4.11, 2.03, -8.227], [-8.166, 9.995, -8.204], [0.035, 2.092, -8.189], [-3.973, 7.975, -7.055], [-0.023, 7.997, -7.033], [-0.002, 4.154, -7.028], [-8.006, 3.974, -6.995], [-0.024, 0.016, -6.961], [-3.992, 4.027, -6.957], [-8.039, 8.007, -6.934], [-10.02, 3.994, -5.71], [1.981, 4.024, -5.686], [-6.014, 4.021, -5.693], [-5.983, 8.016, -5.727], [1.973, 8.024, -5.701], [-1.981, 4.019, -5.693], [-2.008, 8.015, -5.706], [-6.018, 10.03, -4.14], [-10.03, 6.018, -4.14], [-2.006, 10.03, -4.14], [-6.018, 6.018, -4.14], [2.006, 6.018, -4.14], [-2.006, 2.006, -4.14], [-2.006, 6.018, -4.14], [-4.012, 10.03, -2.588], [-8.024, 6.018, -2.588], [-4.012, 2.006, -2.588], [-4.012, 6.018, -2.588], [-8.024, 10.03, -2.588], [0.0, 2.006, -2.588], [0.0, 6.018, -2.588], [-8.024, 4.012, -1.294], [-8.024, 8.024, -1.294], [-4.012, 4.012, -1.294], [-4.012, 8.024, -1.294], [0.0, 0.0, -1.294], [0.0, 4.012, -1.294], [0.0, 8.024, -1.294], [-10.03, 4.012, 0.0], [2.006, 4.012, 0.0], [-6.018, 4.012, 0.0], [-6.018, 8.024, 0.0], [2.006, 8.024, 0.0], [-2.006, 4.012, 0.0], [-2.006, 8.024, 0.0], [-6.018, 10.03, 1.552], [-10.03, 6.018, 1.552], [-2.006, 10.03, 1.552], [-6.018, 6.018, 1.552], [2.006, 6.018, 1.552], [-2.006, 2.006, 1.552], [-2.006, 6.018, 1.552], [-4.012, 10.03, 3.104], [-8.024, 6.018, 3.104], [-4.012, 2.006, 3.104], [-4.012, 6.018, 3.104], [-8.024, 10.03, 3.104], [0.0, 2.006, 3.104], [0.0, 6.018, 3.104], [-8.024, 4.012, 4.398], [-8.024, 8.024, 4.398], [-4.012, 4.012, 4.398], [-4.012, 8.024, 4.398], [0.0, 0.0, 4.398], [0.0, 4.012, 4.398], [0.0, 8.024, 4.398], [-10.047, 4.021, 5.697], [2.004, 4.045, 5.733], [-5.997, 4.001, 5.648], [-6.029, 8.058, 5.673], [2.013, 8.002, 5.706], [-2.012, 3.946, 5.724], [-2.0, 7.977, 5.672], [-5.998, 6.022, 7.154], [-5.939, 1.987, 7.166], [-2.055, 5.974, 7.236], [-10.057, 6.024, 7.265], [-6.146, 10.05, 7.276], [-1.998, 1.93, 7.317], [2.07, 6.051, 7.35], [-3.991, 9.998, 8.571], [-7.968, 5.981, 8.688], [-0.048, 6.088, 8.76], [-4.072, 5.998, 8.804], [-0.007, 2.039, 8.897], [-4.015, 2.001, 8.872], [-8.02, 10.163, 8.999], [-7.908, 3.937, 9.881], [-4.07, 8.094, 9.943], [-7.932, 8.001, 9.945], [0.034, 4.123, 10.079], [-0.301, 8.017, 10.12], [-4.072, 4.031, 10.198], [0.202, 0.727, 10.894], [-9.917, 7.746, 11.14], [-5.976, 8.512, 11.239], [-6.142, 3.556, 11.304], [-2.005, 4.214, 11.412], [-9.609, 3.954, 11.528], [-2.264, 7.91, 11.563], [1.114, 7.621, 11.972], [-7.285, 10.306, 12.149], [-2.09, 1.916, 12.39], [-0.036, 2.029, 12.432], [-4.722, 6.204, 12.682], [-3.26, 9.929, 12.808], [-0.818, 6.043, 12.799], [-10.068, 5.981, 12.832], [-0.583, 8.863, 13.21], [-7.044, 4.689, 13.302], [2.297, 4.736, 13.291], [-3.811, 2.668, 13.376], [3.131, 6.573, 13.35], [-6.37, 6.59, 13.398], [-5.603, 8.498, 13.674], [-2.939, 4.477, 13.756], [-0.183, 0.456, 13.877], [-9.562, 3.321, 13.938], [-2.911, 7.31, 13.979], [-0.242, 3.333, 14.076], [0.569, 5.256, 14.277], [-8.781, 5.206, 14.376], [-2.228, 9.261, 14.423], [1.374, 7.177, 14.471], [-7.999, 7.111, 14.63], [-5.363, 3.113, 14.735], [-2.577, 1.975, 15.082], [-7.858, 9.932, 15.069], [-5.225, 5.941, 15.15], [-3.14, 5.793, 15.41], [-5.821, 9.786, 15.362], [-0.482, 1.803, 15.456], [-1.051, 5.672, 15.622], [-3.789, 9.676, 15.708], [-10.397, 5.665, 15.699], [-0.951, 8.476, 15.986], [-7.65, 4.456, 16.06], [1.723, 4.466, 16.03], [-5.538, 4.344, 16.427], [-8.206, 8.33, 16.362], [1.139, 8.326, 16.299], [-3.416, 4.184, 16.716], [-6.1, 8.181, 16.696], [3.228, 8.175, 16.694], [-0.668, 3.037, 17.104], [-3.343, 7.031, 17.108], [-6.028, 11.04, 17.084], [-2.568, 8.904, 17.328], [-9.277, 4.906, 17.345], [0.089, 4.938, 17.307], [-5.78, 2.749, 17.705], [-8.482, 6.788, 17.713], [0.904, 6.792, 17.68], [-3.096, 1.602, 17.989], [-5.78, 5.636, 18.03], [-8.458, 9.635, 17.996], [-2.294, 3.49, 18.384], [-4.964, 7.514, 18.385], [-7.648, 11.511, 18.368], [-4.194, 9.405, 18.613], [-10.886, 5.379, 18.648], [-1.509, 5.39, 18.626], [-1.427, 8.224, 19.011], [-8.131, 4.223, 19.016], [1.232, 4.233, 19.01], [-6.026, 4.052, 19.341], [-8.703, 8.075, 19.353], [0.682, 8.05, 19.327], [-3.915, 3.953, 19.663], [-6.59, 7.96, 19.664], [2.785, 7.943, 19.686], [-3.815, 6.762, 20.01], [-6.503, 10.751, 20.002], [-1.148, 2.754, 20.01], [-4.402, 10.64, 20.318], [0.946, 2.634, 20.334], [-1.708, 6.624, 20.324], [-6.314, 2.439, 20.609], [-8.991, 6.463, 20.654], [0.396, 6.449, 20.639], [-3.53, 1.322, 20.974], [-6.209, 5.328, 21.016], [-8.88, 9.319, 21.052], [-5.426, 7.21, 21.31], [-8.079, 11.196, 21.331], [-2.767, 3.223, 21.292], [-4.65, 9.096, 21.695], [-11.34, 5.074, 21.686], [-1.969, 5.095, 21.71], [-1.954, 7.929, 21.96], [-8.626, 3.909, 21.962], [0.707, 3.891, 22.002], [-5.163, 1.802, 22.232], [-7.852, 5.804, 22.288], [1.552, 5.765, 22.317], [-7.05, 7.68, 22.59], [2.332, 7.659, 22.607], [-4.379, 3.669, 22.597]]}, "structure_relaxed_in_r2scan": {"lattice_angstrom": [[4.012, 8.024, 0.0], [-12.035, 4.012, 0.0], [-0.041, 0.476, 38.17]], "species": ["Mo", "Mo", "Mo", "C", "C", "C", "Mo", "Mo", "Mo", "Mo", "Mo", "Mo", "C", "C", "C", "Mo", "Mo", "Mo", "Mo", "Mo", "Mo", "C", "Mo", "Mo", "Mo", "Mo", "Mo", "Mo", "P", "P", "P", "P", "P", "P", "P", "In", "In", "In", "In", "In", "In", "In", "P", "P", "P", "P", "P", "P", "P", "Al", "Al", "Al", "Al", "Al", "Al", "Al", "P", "P", "P", "P", "P", "P", "P", "In", "In", "In", "In", "In", "In", "In", "P", "P", "P", "P", "P", "P", "P", "Al", "Al", "Al", "Al", "Al", "Al", "Al", "P", "P", "P", "P", "P", "P", "P", "In", "In", "In", "In", "In", "In", "In", "P", "P", "P", "P", "P", "P", "P", "Al", "Al", "Al", "Al", "Al", "Al", "Al", "P", "P", "P", "P", "P", "P", "P", "In", "In", "In", "In", "In", "In", "In", "P", "P", "P", "P", "P", "P", "P", "Al", "Al", "Al", "Al", "Al", "Al", "Al", "P", "P", "P", "P", "P", "P", "P", "Mo", "Mo", "C", "P", "Mo", "Mo", "Mo", "Mo", "Mo", "Mo", "C", "C", "C", "Mo", "Mo", "Mo", "Mo", "Mo", "Mo", "C", "C", "C", "Mo", "Mo", "Mo", "Mo", "Mo", "Mo", "C", "C", "C", "Mo", "Mo", "Mo", "Mo", "Mo", "Mo", "C", "C", "C", "Mo", "Mo", "Mo", "Mo", "Mo", "Mo", "C", "C", "C", "Mo", "Mo", "Mo", "Mo", "Mo", "Mo", "C", "C", "C", "Mo", "Mo", "Mo", "Mo", "Mo", "Mo", "C", "C", "C", "Mo", "Mo", "Mo", "Mo", "Mo", "Mo", "C", "C", "C", "Mo", "Mo", "Mo", "Mo", "Mo", "Mo", "C", "C", "C", "Mo", "Mo", "Mo", "Mo", "Mo", "Mo", "C", "C", "C", "Mo", "Mo", "Mo"], "cartesian_positions_angstrom": [[-1.576, 2.089, -15.216], [-4.227, 6.089, -15.151], [-6.856, 10.118, -15.153], [0.512, 1.864, -14.844], [-4.748, 9.963, -14.789], [-2.16, 5.994, -14.72], [-0.04, 5.85, -14.658], [-2.659, 9.73, -14.576], [-9.45, 5.695, -14.542], [0.12, 8.559, -14.384], [-6.603, 4.625, -14.353], [-9.367, 8.632, -14.118], [2.208, 8.465, -13.946], [-7.208, 8.446, -13.956], [-4.559, 4.397, -13.817], [-2.536, 4.26, -13.627], [-5.053, 8.274, -13.599], [-11.798, 4.311, -13.357], [0.251, 3.284, -13.267], [-8.838, 3.371, -13.279], [-2.334, 7.439, -13.214], [0.937, 5.153, -12.984], [-7.441, 6.718, -12.849], [-5.163, 2.675, -12.679], [1.827, 6.886, -12.622], [-2.291, 1.748, -12.434], [-4.89, 5.835, -12.342], [-7.377, 9.759, -12.422], [-9.694, 6.811, -12.245], [-0.314, 8.337, -11.999], [-6.917, 4.305, -11.914], [-1.347, 3.866, -11.504], [-10.288, 3.744, -11.433], [-5.931, 7.939, -11.308], [3.105, 8.302, -11.092], [-2.208, 6.157, -10.429], [-5.92, 2.144, -10.045], [2.05, 5.966, -9.989], [-10.014, 5.812, -9.83], [-5.867, 5.828, -9.642], [-2.018, 2.186, -9.601], [-6.098, 9.892, -9.594], [-0.105, 6.082, -8.532], [-3.902, 10.013, -8.373], [-3.786, 5.992, -8.248], [-7.993, 5.995, -8.28], [-4.085, 2.046, -8.21], [-8.137, 9.999, -8.174], [0.078, 2.081, -8.205], [-3.939, 8.005, -7.002], [0.002, 7.969, -7.06], [0.024, 4.166, -7.055], [-7.991, 3.982, -6.997], [-0.006, 0.022, -6.948], [-3.955, 4.039, -6.918], [-8.02, 7.996, -6.926], [-10.004, 4.001, -5.703], [1.993, 4.023, -5.686], [-6.002, 4.018, -5.685], [-5.97, 8.02, -5.711], [1.983, 8.026, -5.702], [-1.94, 4.014, -5.68], [-1.964, 8.027, -5.689], [-6.018, 10.03, -4.14], [-10.03, 6.018, -4.14], [-2.006, 10.03, -4.14], [-6.018, 6.018, -4.14], [2.006, 6.018, -4.14], [-2.006, 2.006, -4.14], [-2.006, 6.018, -4.14], [-4.012, 10.03, -2.588], [-8.024, 6.018, -2.588], [-4.012, 2.006, -2.588], [-4.012, 6.018, -2.588], [-8.024, 10.03, -2.588], [0.0, 2.006, -2.588], [0.0, 6.018, -2.588], [-8.024, 4.012, -1.294], [-8.024, 8.024, -1.294], [-4.012, 4.012, -1.294], [-4.012, 8.024, -1.294], [0.0, 0.0, -1.294], [0.0, 4.012, -1.294], [0.0, 8.024, -1.294], [-10.03, 4.012, 0.0], [2.006, 4.012, 0.0], [-6.018, 4.012, 0.0], [-6.018, 8.024, 0.0], [2.006, 8.024, 0.0], [-2.006, 4.012, 0.0], [-2.006, 8.024, 0.0], [-6.018, 10.03, 1.552], [-10.03, 6.018, 1.552], [-2.006, 10.03, 1.552], [-6.018, 6.018, 1.552], [2.006, 6.018, 1.552], [-2.006, 2.006, 1.552], [-2.006, 6.018, 1.552], [-4.012, 10.03, 3.104], [-8.024, 6.018, 3.104], [-4.012, 2.006, 3.104], [-4.012, 6.018, 3.104], [-8.024, 10.03, 3.104], [0.0, 2.006, 3.104], [0.0, 6.018, 3.104], [-8.024, 4.012, 4.398], [-8.024, 8.024, 4.398], [-4.012, 4.012, 4.398], [-4.012, 8.024, 4.398], [0.0, 0.0, 4.398], [0.0, 4.012, 4.398], [0.0, 8.024, 4.398], [-10.047, 4.023, 5.702], [2.006, 4.058, 5.744], [-6.001, 4.007, 5.641], [-6.034, 8.066, 5.68], [2.014, 7.999, 5.714], [-2.009, 3.954, 5.718], [-2.001, 7.984, 5.674], [-6.003, 6.02, 7.147], [-5.94, 2.0, 7.155], [-2.033, 5.977, 7.233], [-10.062, 6.031, 7.265], [-6.158, 10.056, 7.288], [-2.001, 1.94, 7.31], [2.068, 6.06, 7.378], [-3.992, 10.002, 8.564], [-7.97, 5.966, 8.699], [-0.049, 6.108, 8.796], [-4.068, 5.988, 8.779], [-0.012, 2.033, 8.891], [-4.032, 2.002, 8.854], [-8.011, 10.147, 9.055], [-7.953, 3.927, 9.893], [-4.032, 8.078, 9.9], [-7.895, 7.974, 9.967], [0.027, 4.114, 10.07], [-0.304, 8.048, 10.159], [-4.084, 4.026, 10.171], [0.114, 0.677, 10.886], [-9.902, 7.721, 11.113], [-5.893, 8.55, 11.22], [-6.157, 3.542, 11.296], [-2.006, 4.178, 11.388], [-9.667, 3.919, 11.532], [-2.283, 7.923, 11.551], [1.168, 7.604, 11.965], [-7.321, 10.238, 12.14], [-2.1, 1.894, 12.386], [-0.043, 1.995, 12.43], [-4.776, 6.142, 12.654], [-3.28, 9.93, 12.81], [-0.805, 5.993, 12.808], [-10.076, 5.963, 12.818], [-0.57, 8.824, 13.175], [-6.989, 4.693, 13.292], [2.248, 4.733, 13.278], [-3.815, 2.652, 13.336], [3.083, 6.569, 13.325], [-6.42, 6.632, 13.351], [-5.613, 8.509, 13.677], [-2.908, 4.46, 13.759], [-0.156, 0.423, 13.874], [-9.55, 3.355, 13.931], [-2.877, 7.289, 13.946], [-0.245, 3.325, 14.096], [0.564, 5.245, 14.283], [-8.749, 5.203, 14.346], [-2.228, 9.24, 14.391], [1.338, 7.168, 14.47], [-8.017, 7.105, 14.622], [-5.358, 3.078, 14.706], [-2.586, 1.981, 15.086], [-7.873, 9.944, 15.05], [-5.232, 5.954, 15.127], [-3.139, 5.786, 15.383], [-5.829, 9.81, 15.344], [-0.472, 1.771, 15.428], [-1.04, 5.651, 15.636], [-3.792, 9.647, 15.685], [-10.38, 5.66, 15.689], [-0.957, 8.486, 15.971], [-7.634, 4.453, 16.052], [1.748, 4.465, 16.042], [-5.527, 4.338, 16.39], [-8.197, 8.319, 16.347], [1.143, 8.331, 16.295], [-3.421, 4.182, 16.711], [-6.108, 8.2, 16.7], [3.229, 8.171, 16.688], [-0.655, 3.039, 17.076], [-3.334, 7.024, 17.095], [-6.033, 11.047, 17.091], [-2.564, 8.907, 17.307], [-9.268, 4.909, 17.34], [0.105, 4.938, 17.304], [-5.759, 2.746, 17.707], [-8.447, 6.783, 17.709], [0.898, 6.799, 17.686], [-3.102, 1.636, 17.977], [-5.764, 5.648, 18.007], [-8.429, 9.658, 17.974], [-2.263, 3.503, 18.364], [-4.944, 7.516, 18.36], [-7.643, 11.544, 18.358], [-4.183, 9.412, 18.593], [-10.886, 5.41, 18.618], [-1.51, 5.417, 18.6], [-1.421, 8.236, 18.994], [-8.106, 4.238, 19.009], [1.262, 4.253, 18.995], [-6.014, 4.067, 19.325], [-8.687, 8.1, 19.333], [0.683, 8.079, 19.317], [-3.902, 3.955, 19.649], [-6.57, 7.985, 19.633], [2.784, 7.964, 19.677], [-3.801, 6.788, 20.004], [-6.46, 10.784, 19.968], [-1.141, 2.767, 20.0], [-4.373, 10.651, 20.303], [0.958, 2.658, 20.318], [-1.702, 6.63, 20.326], [-6.29, 2.45, 20.588], [-8.982, 6.488, 20.623], [0.392, 6.474, 20.622], [-3.525, 1.345, 20.971], [-6.197, 5.346, 20.99], [-8.854, 9.336, 21.067], [-5.408, 7.225, 21.298], [-8.059, 11.204, 21.308], [-2.756, 3.237, 21.292], [-4.641, 9.1, 21.669], [-11.311, 5.086, 21.661], [-1.977, 5.107, 21.735], [-1.945, 7.957, 21.95], [-8.607, 3.94, 21.945], [0.715, 3.936, 21.962], [-5.141, 1.822, 22.244], [-7.851, 5.852, 22.27], [1.58, 5.799, 22.307], [-7.033, 7.734, 22.54], [2.365, 7.686, 22.59], [-4.4, 3.71, 22.566]]}}, {"contact_face": "(111)", "contact_strains_percent": [4.3, -5.8], "area_angstrom2": 96.6, "formula": "C32Al24In24Mo75P56", "electron_barrier_eV": 1.09, "hole_barrier_eV": 1.14, "interface_energy_J_per_m2": 1.28, "k_mesh": [4, 2, 1], "largest_force_eV_per_angstrom": 0.076, "relaxation_settled": true, "thickest_mixed_layer_angstrom": 0.4, "contact_atoms": 107, "contact_atoms_over_3.6_angstrom_from_the_semiconductors": 62, "structure_from_the_learned_potential": {"lattice_angstrom": [[8.024, 0.0, 0.0], [0.0, 12.035, 0.0], [-3.732, 5.214, 38.426]], "species": ["Mo", "Mo", "Mo", "Mo", "Mo", "Mo", "C", "C", "C", "C", "Mo", "Mo", "Mo", "Mo", "C", "C", "C", "Mo", "Mo", "Mo", "Mo", "Mo", "Mo", "P", "Mo", "Mo", "Mo", "P", "P", "P", "P", "P", "In", "In", "In", "In", "In", "In", "P", "P", "P", "P", "P", "P", "Al", "Al", "Al", "Al", "Al", "Al", "P", "P", "P", "P", "P", "P", "In", "In", "In", "In", "In", "In", "P", "P", "P", "P", "P", "P", "Al", "Al", "Al", "Al", "Al", "Al", "P", "P", "P", "P", "P", "P", "In", "In", "In", "In", "In", "In", "P", "P", "P", "P", "P", "P", "Al", "Al", "Al", "Al", "Al", "Al", "P", "P", "P", "P", "P", "P", "In", "In", "In", "In", "In", "In", "P", "P", "P", "P", "P", "P", "Al", "Al", "Al", "Al", "Al", "Al", "P", "P", "P", "P", "P", "P", "P", "C", "Mo", "Mo", "Mo", "Mo", "P", "Mo", "Mo", "Mo", "Mo", "Mo", "Mo", "Mo", "Mo", "Mo", "Mo", "C", "C", "C", "C", "Mo", "Mo", "Mo", "Mo", "C", "C", "C", "C", "Mo", "Mo", "Mo", "Mo", "Mo", "Mo", "Mo", "Mo", "Mo", "Mo", "Mo", "Mo", "C", "C", "C", "C", "Mo", "Mo", "Mo", "Mo", "C", "C", "C", "C", "Mo", "Mo", "Mo", "Mo", "Mo", "Mo", "Mo", "Mo", "Mo", "Mo", "Mo", "Mo", "C", "C", "C", "C", "Mo", "Mo", "Mo", "Mo", "C", "C", "C", "C", "Mo", "Mo", "Mo", "Mo", "Mo", "Mo"], "cartesian_positions_angstrom": [[6.769, 0.27, -15.502], [2.733, 6.281, -15.462], [4.105, 3.606, -14.963], [0.223, 9.664, -14.937], [3.884, 0.862, -14.81], [7.797, 6.884, -14.72], [6.521, 8.64, -14.44], [4.499, 5.598, -14.457], [2.445, 2.486, -14.422], [0.437, 11.577, -14.318], [5.187, 10.334, -14.254], [1.18, 4.224, -14.144], [4.849, 7.589, -13.908], [0.681, 1.498, -13.89], [1.586, 6.22, -13.693], [7.5, 3.195, -13.699], [3.577, 9.285, -13.616], [6.272, 4.883, -13.5], [2.383, 11.051, -13.439], [1.915, 8.196, -13.333], [5.901, 2.051, -13.204], [3.362, 5.26, -12.764], [7.096, 11.64, -12.583], [4.561, 0.065, -12.547], [3.122, 2.315, -12.498], [7.251, 8.79, -12.471], [0.44, 6.113, -12.039], [6.033, 6.801, -11.877], [5.029, 3.764, -11.628], [1.562, 4.035, -11.571], [1.331, 0.273, -11.604], [1.175, 8.346, -11.116], [6.279, 1.475, -10.243], [6.25, 10.182, -10.144], [2.073, 2.064, -9.731], [1.997, 10.337, -9.726], [5.814, 5.517, -9.714], [1.938, 6.111, -9.675], [4.187, 10.079, -8.462], [4.24, 1.943, -8.431], [8.004, 2.025, -8.33], [7.878, 5.977, -8.218], [7.973, 10.13, -8.209], [3.914, 6.012, -8.156], [4.091, 12.039, -7.046], [4.014, 8.126, -7.022], [7.98, 8.074, -7.005], [4.016, 3.904, -6.999], [8.004, 3.982, -6.966], [8.058, 0.058, -6.94], [6.042, 0.014, -5.676], [6.001, 4.001, -5.687], [5.992, 8.037, -5.698], [2.08, 0.006, -5.715], [2.007, 3.979, -5.705], [1.992, 8.033, -5.73], [6.018, 10.03, -4.14], [6.018, 2.006, -4.14], [6.018, 6.018, -4.14], [2.006, 10.03, -4.14], [2.006, 2.006, -4.14], [2.006, 6.018, -4.14], [0.0, 10.03, -2.588], [0.0, 2.006, -2.588], [0.0, 6.018, -2.588], [4.012, 10.03, -2.588], [4.012, 2.006, -2.588], [4.012, 6.018, -2.588], [0.0, 0.0, -1.294], [0.0, 4.012, -1.294], [0.0, 8.024, -1.294], [4.012, 12.035, -1.294], [4.012, 4.012, -1.294], [4.012, 8.024, -1.294], [6.018, 0.0, 0.0], [6.018, 4.012, 0.0], [6.018, 8.024, 0.0], [2.006, 0.0, 0.0], [2.006, 4.012, 0.0], [2.006, 8.024, 0.0], [6.018, 10.03, 1.552], [6.018, 2.006, 1.552], [6.018, 6.018, 1.552], [2.006, 10.03, 1.552], [2.006, 2.006, 1.552], [2.006, 6.018, 1.552], [0.0, 10.03, 3.104], [0.0, 2.006, 3.104], [0.0, 6.018, 3.104], [4.012, 10.03, 3.104], [4.012, 2.006, 3.104], [4.012, 6.018, 3.104], [0.0, 0.0, 4.398], [0.0, 4.012, 4.398], [0.0, 8.024, 4.398], [4.012, 12.035, 4.398], [4.012, 4.012, 4.398], [4.012, 8.024, 4.398], [6.006, -0.014, 5.68], [6.015, 3.988, 5.712], [6.018, 8.028, 5.748], [2.016, -0.018, 5.672], [1.999, 4.036, 5.686], [2.017, 8.024, 5.675], [1.986, 2.005, 7.186], [1.998, 6.048, 7.244], [5.914, 1.961, 7.261], [2.103, 10.014, 7.231], [6.038, 5.982, 7.284], [6.028, 10.076, 7.297], [7.98, 1.917, 8.709], [0.09, 10.053, 8.754], [3.994, 5.899, 8.798], [3.913, 1.899, 8.819], [0.036, 6.03, 8.872], [4.043, 10.073, 8.934], [0.102, 3.889, 9.998], [0.494, -0.001, 10.034], [4.003, 7.926, 10.0], [8.01, 8.122, 10.117], [3.826, 3.845, 10.231], [3.407, 12.042, 10.289], [6.056, 4.287, 11.081], [1.981, 8.002, 11.347], [1.76, 2.855, 11.537], [6.4, 8.379, 11.908], [3.496, 5.276, 12.188], [7.622, 11.473, 12.13], [4.379, 1.258, 12.209], [2.956, 10.689, 12.406], [3.982, 8.955, 12.447], [1.924, 0.389, 12.5], [7.646, 3.022, 12.629], [5.668, 6.195, 12.7], [0.192, 5.663, 12.744], [1.14, 9.629, 12.974], [4.977, 3.472, 13.09], [2.239, 6.901, 13.482], [6.372, 0.929, 13.583], [6.243, 10.118, 13.712], [2.045, 4.056, 13.765], [7.579, 7.522, 14.295], [3.582, 1.481, 14.466], [3.17, 10.734, 14.532], [7.138, 4.639, 14.682], [1.875, 0.396, 14.735], [5.892, 6.427, 14.745], [7.941, 9.495, 14.733], [3.836, 3.442, 14.862], [4.562, 8.149, 14.894], [0.599, 2.075, 15.065], [4.234, 5.391, 15.278], [0.284, 11.397, 15.428], [4.997, 10.08, 15.464], [6.948, 1.021, 15.588], [0.964, 4.032, 15.596], [2.928, 7.069, 15.511], [5.669, 2.761, 15.842], [1.688, 8.802, 15.729], [5.232, -0.006, 16.09], [1.257, 6.001, 16.077], [6.714, 9.338, 16.538], [2.71, 3.354, 16.615], [2.431, 0.575, 16.863], [6.464, 6.64, 16.796], [3.885, 9.934, 17.304], [7.887, 3.922, 17.385], [3.46, 7.164, 17.576], [7.483, 1.14, 17.634], [2.188, 8.888, 17.822], [6.193, 2.854, 17.883], [4.159, 11.888, 17.895], [0.143, 5.896, 17.876], [4.897, 4.563, 18.014], [0.868, 10.576, 17.989], [4.545, 1.805, 18.483], [0.54, 7.838, 18.422], [5.26, 6.514, 18.558], [1.251, 0.467, 18.627], [7.245, 9.516, 18.602], [3.259, 3.512, 18.656], [5.957, 11.227, 18.865], [1.964, 5.237, 18.839], [5.552, 8.459, 19.116], [1.58, 2.421, 19.147], [6.98, 5.783, 19.627], [2.996, 11.785, 19.653], [2.731, 9.059, 19.884], [6.75, 3.042, 19.906], [4.166, 6.382, 20.38], [0.143, 0.36, 20.419], [3.804, 3.613, 20.696], [7.761, 9.597, 20.676], [2.487, 5.31, 20.888], [6.482, 11.312, 20.918], [4.451, 8.333, 20.93], [0.473, 2.318, 20.921], [5.209, 0.991, 21.108], [1.182, 6.996, 21.062], [4.824, 10.272, 21.512], [0.858, 4.259, 21.526], [5.595, 2.948, 21.666], [1.52, 8.942, 21.647], [7.542, 5.954, 21.624], [3.539, -0.049, 21.675], [6.226, 7.66, 21.937], [2.254, 1.66, 21.946], [5.891, 4.887, 22.26], [1.86, 10.892, 22.2], [7.34, 2.217, 22.666], [3.238, 8.19, 22.677]]}, "structure_relaxed_in_r2scan": {"lattice_angstrom": [[8.024, 0.0, 0.0], [0.0, 12.035, 0.0], [-3.583, 5.155, 38.457]], "species": ["Mo", "Mo", "Mo", "Mo", "Mo", "Mo", "C", "C", "C", "C", "Mo", "Mo", "Mo", "Mo", "C", "C", "C", "Mo", "Mo", "Mo", "Mo", "Mo", "Mo", "P", "Mo", "Mo", "Mo", "P", "P", "P", "P", "P", "In", "In", "In", "In", "In", "In", "P", "P", "P", "P", "P", "P", "Al", "Al", "Al", "Al", "Al", "Al", "P", "P", "P", "P", "P", "P", "In", "In", "In", "In", "In", "In", "P", "P", "P", "P", "P", "P", "Al", "Al", "Al", "Al", "Al", "Al", "P", "P", "P", "P", "P", "P", "In", "In", "In", "In", "In", "In", "P", "P", "P", "P", "P", "P", "Al", "Al", "Al", "Al", "Al", "Al", "P", "P", "P", "P", "P", "P", "In", "In", "In", "In", "In", "In", "P", "P", "P", "P", "P", "P", "Al", "Al", "Al", "Al", "Al", "Al", "P", "P", "P", "P", "P", "P", "P", "C", "Mo", "Mo", "Mo", "Mo", "P", "Mo", "Mo", "Mo", "Mo", "Mo", "Mo", "Mo", "Mo", "Mo", "Mo", "C", "C", "C", "C", "Mo", "Mo", "Mo", "Mo", "C", "C", "C", "C", "Mo", "Mo", "Mo", "Mo", "Mo", "Mo", "Mo", "Mo", "Mo", "Mo", "Mo", "Mo", "C", "C", "C", "C", "Mo", "Mo", "Mo", "Mo", "C", "C", "C", "C", "Mo", "Mo", "Mo", "Mo", "Mo", "Mo", "Mo", "Mo", "Mo", "Mo", "Mo", "Mo", "C", "C", "C", "C", "Mo", "Mo", "Mo", "Mo", "C", "C", "C", "C", "Mo", "Mo", "Mo", "Mo", "Mo", "Mo"], "cartesian_positions_angstrom": [[6.688, 0.347, -15.478], [2.661, 6.395, -15.459], [4.051, 3.672, -14.898], [0.144, 9.769, -14.898], [3.845, 0.9, -14.832], [7.696, 6.955, -14.694], [6.468, 8.73, -14.46], [4.392, 5.679, -14.465], [2.386, 2.562, -14.468], [0.37, 11.676, -14.307], [5.161, 10.416, -14.307], [1.149, 4.317, -14.173], [4.826, 7.65, -13.93], [0.625, 1.594, -13.902], [1.51, 6.321, -13.708], [7.454, 3.302, -13.668], [3.567, 9.367, -13.582], [6.192, 4.984, -13.526], [2.419, 11.177, -13.478], [1.824, 8.311, -13.363], [5.835, 2.128, -13.276], [3.29, 5.313, -12.745], [6.967, 11.734, -12.504], [4.516, 0.132, -12.498], [3.031, 2.225, -12.51], [7.201, 8.9, -12.484], [0.401, 6.178, -12.061], [5.972, 6.925, -11.876], [4.917, 3.792, -11.649], [1.474, 4.023, -11.626], [1.272, 0.141, -11.552], [1.136, 8.35, -11.104], [6.264, 1.5, -10.229], [6.256, 10.201, -10.101], [2.099, 1.97, -9.756], [1.984, 10.323, -9.664], [5.877, 5.507, -9.764], [1.949, 6.116, -9.707], [4.183, 10.051, -8.445], [4.248, 1.934, -8.415], [8.021, 2.024, -8.352], [7.908, 5.983, -8.227], [7.97, 10.111, -8.168], [3.944, 5.994, -8.211], [4.095, 12.021, -7.044], [4.018, 8.088, -7.03], [7.987, 8.055, -6.982], [4.013, 3.909, -7.008], [8.011, 3.979, -6.975], [8.056, 0.063, -6.94], [6.044, 0.011, -5.667], [6.004, 4.001, -5.689], [5.99, 8.03, -5.687], [2.079, 0.007, -5.71], [2.008, 3.982, -5.703], [2.003, 8.026, -5.72], [6.018, 10.03, -4.14], [6.018, 2.006, -4.14], [6.018, 6.018, -4.14], [2.006, 10.03, -4.14], [2.006, 2.006, -4.14], [2.006, 6.018, -4.14], [0.0, 10.03, -2.588], [0.0, 2.006, -2.588], [0.0, 6.018, -2.588], [4.012, 10.03, -2.588], [4.012, 2.006, -2.588], [4.012, 6.018, -2.588], [0.0, 0.0, -1.294], [0.0, 4.012, -1.294], [0.0, 8.024, -1.294], [4.012, 12.035, -1.294], [4.012, 4.012, -1.294], [4.012, 8.024, -1.294], [6.018, 0.0, 0.0], [6.018, 4.012, 0.0], [6.018, 8.024, 0.0], [2.006, 0.0, 0.0], [2.006, 4.012, 0.0], [2.006, 8.024, 0.0], [6.018, 10.03, 1.552], [6.018, 2.006, 1.552], [6.018, 6.018, 1.552], [2.006, 10.03, 1.552], [2.006, 2.006, 1.552], [2.006, 6.018, 1.552], [0.0, 10.03, 3.104], [0.0, 2.006, 3.104], [0.0, 6.018, 3.104], [4.012, 10.03, 3.104], [4.012, 2.006, 3.104], [4.012, 6.018, 3.104], [0.0, 0.0, 4.398], [0.0, 4.012, 4.398], [0.0, 8.024, 4.398], [4.012, 12.035, 4.398], [4.012, 4.012, 4.398], [4.012, 8.024, 4.398], [6.007, 0.007, 5.685], [6.012, 3.991, 5.719], [6.02, 8.033, 5.743], [2.01, 0.004, 5.674], [1.999, 4.048, 5.697], [2.012, 8.027, 5.669], [1.985, 2.019, 7.202], [1.981, 6.065, 7.255], [5.905, 1.972, 7.281], [2.072, 10.024, 7.204], [6.024, 5.99, 7.282], [6.022, 10.086, 7.279], [7.982, 1.886, 8.73], [0.073, 10.02, 8.75], [3.984, 6.024, 8.795], [3.906, 1.975, 8.856], [0.017, 5.985, 8.884], [4.01, 10.153, 8.876], [0.07, 3.842, 10.034], [0.486, -0.048, 10.04], [3.964, 8.07, 10.013], [7.946, 8.087, 10.12], [3.778, 3.977, 10.189], [3.396, 12.075, 10.281], [6.007, 4.29, 11.106], [1.904, 8.015, 11.392], [1.739, 2.865, 11.619], [6.166, 8.338, 11.756], [3.505, 5.301, 12.168], [7.609, 11.413, 12.118], [4.357, 1.268, 12.231], [2.952, 10.682, 12.451], [3.891, 8.915, 12.544], [1.897, 0.34, 12.513], [7.578, 3.004, 12.654], [5.692, 6.154, 12.803], [0.169, 5.658, 12.823], [1.12, 9.636, 13.067], [4.962, 3.468, 13.15], [2.214, 6.873, 13.528], [6.365, 0.874, 13.581], [6.245, 10.008, 13.737], [2.03, 4.106, 13.808], [7.566, 7.467, 14.427], [3.554, 1.432, 14.488], [3.153, 10.675, 14.58], [7.16, 4.614, 14.761], [1.829, 0.348, 14.749], [5.883, 6.351, 14.828], [7.94, 9.45, 14.792], [3.807, 3.383, 14.896], [4.558, 8.102, 14.994], [0.584, 2.054, 15.053], [4.207, 5.34, 15.322], [0.264, 11.349, 15.506], [5.014, 10.04, 15.507], [6.962, 0.992, 15.59], [0.979, 3.991, 15.645], [2.932, 7.028, 15.563], [5.683, 2.727, 15.829], [1.688, 8.782, 15.799], [5.248, -0.039, 16.057], [1.265, 5.978, 16.108], [6.726, 9.304, 16.609], [2.695, 3.303, 16.673], [2.45, 0.569, 16.876], [6.485, 6.627, 16.846], [3.909, 9.902, 17.355], [7.902, 3.897, 17.443], [3.449, 7.124, 17.664], [7.505, 1.104, 17.661], [2.2, 8.865, 17.863], [6.202, 2.826, 17.885], [4.19, 11.87, 17.883], [0.16, 5.875, 17.916], [4.932, 4.543, 18.018], [0.891, 10.569, 18.047], [4.582, 1.779, 18.529], [0.561, 7.813, 18.497], [5.277, 6.492, 18.617], [1.287, 0.454, 18.669], [7.282, 9.529, 18.669], [3.317, 3.501, 18.695], [5.977, 11.237, 18.904], [1.99, 5.221, 18.864], [5.595, 8.448, 19.136], [1.616, 2.412, 19.149], [6.991, 5.782, 19.67], [3.036, 11.774, 19.678], [2.779, 9.074, 19.915], [6.794, 3.04, 19.945], [4.216, 6.385, 20.446], [0.196, 0.354, 20.482], [3.868, 3.59, 20.726], [7.833, 9.58, 20.72], [2.551, 5.291, 20.934], [6.533, 11.3, 20.963], [4.495, 8.34, 20.959], [0.52, 2.326, 20.938], [5.28, 0.996, 21.114], [1.265, 7.008, 21.054], [4.882, 10.276, 21.535], [0.922, 4.258, 21.54], [5.659, 2.947, 21.734], [1.576, 8.951, 21.704], [7.631, 5.974, 21.646], [3.618, -0.029, 21.712], [6.31, 7.661, 21.928], [2.33, 1.686, 21.959], [5.988, 4.894, 22.295], [1.94, 10.905, 22.232], [7.414, 2.22, 22.716], [3.298, 8.209, 22.735]]}}], "notes_on_the_results": {"notes": ["in cells 1 and 2 the two interfaces together are rich in the semiconductor's anions, as the search could choose among a face's endings and add atoms; a real contact with fewer to draw on could have another barrier", "the search could add or remove atoms at the chemical potentials given, as if from a reservoir, and the interface energy includes what that gained; had the two crystals been their only source, with pure elements left over or the alloy's proportions shifted, the same cells would give 1.76 J/m², or less if those elements reacted in turn", "along (001) this ordered alloy is a stack of pure planes, and the search tried only three of each face's four endings, so which parent compound's layer meets the contact, and a surplus of up to a plane, may come from that limit or from only a slight preference"]}, "run_times": ["structure search with the learned potential PET-MAD, 3 runs (203 to 244 atoms): 1,066 to 1,670 s each on 16 vCPUs (AMD EPYC).", "r²SCAN relaxation in our DFT code (244 atoms): 920 s on 60 vCPUs (Intel Xeon).", "r²SCAN single point in our DFT code (244 atoms): 422 s on 60 vCPUs (Intel Xeon).", "r²SCAN relaxation in our DFT code (211 atoms): 727 s on 16 vCPUs (AMD EPYC).", "r²SCAN single point in our DFT code (211 atoms): 227 s on 16 vCPUs (Intel Xeon)."]}